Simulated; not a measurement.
{"formula": "C17H19ClN2O", "space_group": "P-1", "property": "Bader charges", "method": {"name": "r²SCAN+rVV10, with Bader's analysis of the density", "program": "our DFT code", "known_error": "In our tests on over 100 crystals, our DFT code's and VASP's mean charges of an element differed by 0.01 e in the median, and by about 0.3 e at most, in perchlorates, where our DFT code's match a calculation with all the electrons."}, "notes": ["Sites are numbered by element in the order of the structure's list, and are given only where an element's atoms differ by 0.05 e or more.", "A Bader charge is not an oxidation state: in a salt it's usually smaller, and in an alloy it also counts how the atoms share the space.", "Our own script averages the atoms' charges, and gives any maximum of the density on a bond between two like atoms of a non-metal or metalloid to those atoms."], "caution": "The crystal's structure or ground state is in some doubt; see the notes after the results.", "structure": {"cell": {"a": 6.848, "b": 9.167, "c": 12.255, "alpha": 95.59, "beta": 106.62, "gamma": 94.97}, "sites": [["C", "2i", 0.0221, 0.3034, 0.4913], ["C", "2i", 0.0173, 0.2521, 0.8405], ["C", "2i", 0.0356, 0.7025, 0.271], ["C", "2i", 0.0369, 0.8945, 0.1453], ["C", "2i", 0.1317, 0.8081, 0.3679], ["C", "2i", 0.14, 0.9972, 0.238], ["C", "2i", 0.1764, 0.7659, 0.4896], ["C", "2i", 0.1815, 0.951, 0.3475], ["C", "2i", 0.211, 0.1519, 0.2243], ["C", "2i", 0.2591, 0.9009, 0.5804], ["C", "2i", 0.2997, 0.5652, 0.0267], ["C", "2i", 0.3381, 0.657, 0.5089], ["C", "2i", 0.3595, 0.5184, 0.1355], ["C", "2i", 0.3649, 0.711, 0.0159], ["C", "2i", 0.4782, 0.6146, 0.2297], ["C", "2i", 0.4607, 0.2405, 0.7827], ["C", "2i", 0.483, 0.808, 0.1101], ["H", "2i", -0.0059, 0.9228, 0.0585], ["H", "2i", 0.0112, 0.6658, 0.5955], ["H", "2i", 0.088, 0.4886, 0.7973], ["H", "2i", 0.0908, 0.4017, 0.5518], ["H", "2i", 0.1341, 0.2238, 0.5006], ["H", "2i", 0.144, 0.1763, 0.137], ["H", "2i", 0.1506, 0.9829, 0.5715], ["H", "2i", 0.1711, 0.2335, 0.2831], ["H", "2i", 0.2561, 0.0337, 0.4204], ["H", "2i", 0.2871, 0.5568, 0.4478], ["H", "2i", 0.2814, 0.8661, 0.6655], ["H", "2i", 0.3099, 0.4056, 0.1434], ["H", "2i", 0.378, 0.1683, 0.2429], ["H", "2i", 0.3683, 0.6266, 0.5958], ["H", "2i", 0.4066, 0.954, 0.578], ["H", "2i", 0.3676, 0.1651, 0.7091], ["H", "2i", 0.4826, 0.7082, 0.5004], ["H", "2i", 0.4689, 0.0801, 0.9009], ["H", "2i", 0.4768, 0.4227, 0.6865], ["O", "2i", 0.0093, 0.4382, 0.7167], ["N", "2i", 0.1281, 0.342, 0.9398], ["N", "2i", 0.1798, 0.4749, 0.9278], ["Cl", "2i", 0.2969, 0.773, 0.8822]], "relaxed_in": "r²SCAN+rVV10", "starting_structure": "a measured one from the Crystallography Open Database"}, "values": {"mean_charges_e": {"C": 0.09, "H": 0.06, "O": -1.21, "N": -0.59, "Cl": -0.25}, "charges_of_unlike_sites_e": {"C1": -0.03, "C2": 0.44, "C3": 0.62, "C4": -0.02, "C5": -0.01, "C6": 0.02, "C7": 0.1, "C8": -0.06, "C9": -0.02, "C10": -0.03, "C11": 0.44, "C12": -0.02, "C13": -0.01, "C14": 0.05, "C15": -0.01, "C16": -0.02, "C17": 0.03, "H1": 0.05, "H2": 0.01, "H3": 0.63, "H4": 0.05, "H5": -0.02, "H6": 0.03, "H7": 0.0, "H8": 0.02, "H9": 0.03, "H10": 0.04, "H11": 0.0, "H12": 0.1, "H13": 0.02, "H14": 0.0, "H15": 0.0, "H16": 0.06, "H17": -0.01, "H18": 0.08, "H19": 0.06, "N1": -0.56, "N2": -0.62}, "mean_basin_volumes_Å3": {"C": 9.6, "H": 6.6, "O": 16.4, "N": 12.7, "Cl": 31.2}}, "ground_state": {"method": "r²SCAN+rVV10", "program": "our DFT code", "energy_above_hull_meV_per_atom": 214, "magnetic_order": "none"}, "notes_on_the_results": {"notes": ["The remaining notes are on the crystal's structure and ground state.", "Its volume ends 8% smaller than in the measured structure from which it began. The calculation leaves out thermal and zero-point expansion.", "In our tests on crystals of molecules, so narrow a gap in r²SCAN+rVV10 was typically 25 to 40% narrower than HSE06's, which may itself be too narrow."]}, "run_times": {"this_property": ["Our DFT code, r²SCAN+rVV10 single point with Bader charges (80 atoms, 60 k-points): 41 s on 16 vCPUs (AMD EPYC)."]}}